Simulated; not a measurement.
{"formula": "BN", "space_group": "P6_3mc", "property": "lattice thermal conductivity", "of": {"temperature_K": 600}, "method": {"name": "the phonons' Boltzmann equation with three-phonon, four-phonon and isotope scattering, and wave-like tunnelling between branches, on forces from r²SCAN", "program": "The DFT code, phono3py 4.13 and FourPhonon 1.3, with our own scripts for the force constants", "known_error": "In our test of r²SCAN near 300 K on 44 crystals that are bonded in three dimensions, it lay typically 13% above single crystals' measured values and 50% above polycrystals', and one in ten was off by a factor of 2."}, "notes": ["The conductivity is a mean over directions, for the perfect lattice as it is at 0 K, whether or not that survives to this temperature.", "The force constants were fitted to the forces in 108 randomly displaced supercells, with Born charges found by perturbation theory with r²SCAN.", "The strongest bonds set the cubic forces' share, which says little of a loosely held atom.", "The carriers' medians are weighted by the heat that each mode carries, and that of the free path needn't be the product of the other two. These medians follow whichever modes still carry the heat, so more scattering can raise them.", "Branches are counted from the lowest at each wavevector.", "The phonons' mesh has 3,971 wavevectors, and a listed mode's share of the heat is that of all its equivalent wavevectors together. The modes nearest Γ also stand for the longer waves that the mesh misses, so their shares, and those of the lowest frequencies, depend on the mesh.", "The grains' walls are taken to scatter every phonon.", "Wavevectors q are in the reciprocal axes of the conventional cell.", "The remaining notes are on the crystal's structure and ground state.", "The gap in r²SCAN is typically 20 to 30% too narrow, by our tests."], "structure": {"cell": {"a": 2.544, "c": 4.208}, "sites": [["B", "2b", "1/3", "2/3", 0], ["N", "2b", "1/3", "2/3", 0.3746]], "relaxed_in": "r²SCAN", "starting_structure": "a calculated one from the Materials Project"}, "values": {"conductivity_W_per_m_K": 320, "conductivity_by_axis_W_per_m_K": {"a": 320, "b": 320, "c": 310}, "isotopically_pure_conductivity_W_per_m_K": 470, "conductivity_in_100_nm_grains_W_per_m_K": 190, "frequency_below_which_heat_is_carried_in_100_nm_grains_cm-1": {"50%": 573, "90%": 807}, "percent_of_heat_by_the_lowest_three_branches_in_100_nm_grains": 62, "lattice_thermal_diffusivity_mm2_per_s": 64, "isochoric_heat_capacity_MJ_per_m3_K": 4.98, "heat_carriers": {"median_free_path_nm": 57, "median_speed_km_per_s": 8.7, "median_lifetime_ps": 6.0, "percent_of_heat_capacity_that_carries_half_the_heat": 11}, "frequency_below_which_heat_is_carried_cm-1": {"50%": 530, "90%": 781}, "percent_of_heat_by_frequency_cm-1": {"0 to 100": 3, "100 to 200": 8, "200 to 300": 7, "300 to 400": 11, "400 to 500": 16, "500 to 600": 18, "600 to 700": 17, "700 to 800": 13, "800 to 900": 6, "over 900": 2}, "percent_of_heat_by_branch": {"1": 23, "2": 22, "3": 22, "4": 14, "5": 13, "6": 5, "7 to 12": 2}, "modes_that_carry_the_most_heat": [{"branch": 3, "at": "q = (1/19, 0, 1/11)", "equivalent_wavevectors": 12, "frequency_cm-1": 172, "speed_km_per_s": 16, "lifetime_ps": 24, "percent_of_heat": 1.5}, {"branch": 1, "at": "q = (1/19, 0, 0)", "equivalent_wavevectors": 6, "frequency_cm-1": 79, "speed_km_per_s": 10, "lifetime_ps": 84, "percent_of_heat": 1.4}, {"branch": 3, "at": "q = (1/19, 0, 0)", "equivalent_wavevectors": 6, "frequency_cm-1": 136, "speed_km_per_s": 17, "lifetime_ps": 29, "percent_of_heat": 1.2}, {"branch": 1, "at": "q = (1/19, 0, 1/11)", "equivalent_wavevectors": 12, "frequency_cm-1": 113, "speed_km_per_s": 10, "lifetime_ps": 34, "percent_of_heat": 1.0}, {"branch": 2, "at": "q = (1/19, 0, 0)", "equivalent_wavevectors": 6, "frequency_cm-1": 87, "speed_km_per_s": 11, "lifetime_ps": 50, "percent_of_heat": 0.9}, {"branch": 2, "at": "q = (1/19, 0, 1/11)", "equivalent_wavevectors": 12, "frequency_cm-1": 126, "speed_km_per_s": 12, "lifetime_ps": 15, "percent_of_heat": 0.5}, {"branch": 3, "at": "q = (2/19, 1/19, 1/11)", "equivalent_wavevectors": 24, "frequency_cm-1": 357, "speed_km_per_s": 15, "lifetime_ps": 6.3, "percent_of_heat": 0.5}, {"branch": 3, "at": "q = (1/19, 1/19, 1/11)", "equivalent_wavevectors": 12, "frequency_cm-1": 251, "speed_km_per_s": 16, "lifetime_ps": 10, "percent_of_heat": 0.5}], "heat_capacity_weighted_anharmonic_linewidth_percent_of_frequency": 0.15, "cubic_forces_at_classical_thermal_displacements_percent_of_harmonic": 10, "four_phonon_percent_of_heat_carrying_phonons_scattering": 6, "tunnelling_percent_of_conductivity": 0}, "ground_state": {"method": "r²SCAN", "program": "dft", "energy_above_hull_meV_per_atom": 78, "magnetic_order": "none"}, "notes_on_the_results": {"notes": ["The conductivity would be 9% higher without four-phonon scattering, and 10% lower in the relaxation-time approximation.", "Our own correction for the longest sound waves, which phono3py's mesh samples poorly, gives 3% of the conductivity.", "By the fitted force constants, the lowest optical mode at Γ is 486 cm⁻¹, moving the atoms mostly perpendicular to c, with 60% of its kinetic energy on N and 40% on B; and the lowest mode of the waves that double the cell, at A, is 348 cm⁻¹, moving the atoms mostly perpendicular to c, with 58% of its kinetic energy on N and 42% on B.", "A separate calculation of its harmonic spectrum, by frozen waves, found no imaginary mode at its own wavevectors.", "The remaining notes are on the crystal's structure and ground state.", "The crystal lies 78 meV per atom above another structure of this formula, a measured one (COD 9008997) in space group P6_3/mmc, whose strongest bonds, judged by their lengths, form layers."]}, "run_times": {"this_property": ["Drawing of randomly displaced supercells: 1 s on 4 vCPUs (AMD EPYC).", "r²SCAN single point, 112 runs: from 3 s (16 atoms, 3×3×3 k-mesh) to 9 s (32 atoms, 36 k-points) on 4 vCPUs (AMD EPYC), summing to 10 min.", "r²SCAN DFPT permittivity and Born charges with their ground state (4 atoms, 486 k-points, further k-points of its own for the field's response): 8 s on 4 vCPUs (AMD EPYC).", "phono3py and FourPhonon, phonon Boltzmann transport with three-phonon scattering and randomly sampled four-phonon processes, after a fit of force constants to given forces (4 atoms, 3,971 three-phonon q-points): 3.9 min on 16 vCPUs (Intel Xeon).", "Together these used 1.7 vCPU-hours."]}}